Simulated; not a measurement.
{"formula": "HgH2F5", "space_group": "P1", "property": "effective masses", "method": {"name": "r²SCAN+rVV10 without spin–orbit coupling or phonons, as the bare bands' conductivity masses, averaged over each edge's carriers at 300 K", "program": "The DFT code and BoltzTraP2 26.3.1"}, "notes": ["A carrier's mass is the harmonic mean over directions.", "The distance to the next band is the least at one k-point, among the states within 0.1 eV of the edge.", "Spin–orbit coupling on its heavy atoms can change the masses markedly.", "The moments are held in their order, which a real crystal may have lost at 300 K. Another order, even of nearly the same energy, can halve or double a heavy mass.", "Values are capped at 50 mₑ. A heavier mass is only rough, and the interpolation's noise can make it far too light.", "The remaining notes are on the crystal's structure and ground state.", "r²SCAN+rVV10 can choose the wrong magnetic order, or give one to a crystal that really has none."], "caution": "Some of these results are doubtful; see the notes after them.", "values": {"electron_mass_mₑ": 38, "electron_masses_by_direction_mₑ": {"at 4° from [01−1]": 16, "at 19° from the normal to the bc plane": "over 50", "along [111]": "over 50"}, "electron_density_of_states_mass_mₑ": 24, "effective_density_of_conduction_states_at_300_K_per_cm3": 3e+21, "distance_to_the_next_conduction_band_of_its_spin_eV": 3.45, "hole_mass_mₑ": "over 50", "hole_masses_by_direction_mₑ": {"at 3° from [01−1]": 24, "along a": "over 50", "at 3° from [1−1−1]": "over 50"}, "hole_density_of_states_mass_mₑ": 27, "effective_density_of_valence_states_at_300_K_per_cm3": 3.4e+21, "distance_to_the_next_valence_band_of_its_spin_eV": 0.59}, "structure": {"cell": {"a": 4.906, "b": 5.049, "c": 5.038, "alpha": 70.43, "beta": 60.39, "gamma": 60.02}, "sites": [["Hg", "1a", 0, 0, 0], ["H", "1a", -0.003, 0.5063, 0.5009], ["H", "1a", 0.6061, 0.6741, 0.1182], ["F", "1a", 0.1106, 0.2327, 0.5512], ["F", "1a", 0.2893, 0.5958, 0.8305], ["F", "1a", 0.5233, 0.9036, 0.0519], ["F", "1a", 0.6977, 0.3819, 0.2241], ["F", "1a", 0.8908, 0.7573, 0.4589]], "relaxed_in": "r²SCAN+rVV10", "starting_structure": "a calculated one from the Alexandria database"}, "ground_state": {"method": "r²SCAN+rVV10", "program": "dft", "energy_above_hull_meV_per_atom": 81, "magnetic_order": "antiferromagnetic", "kind_of_order_is_decided_in_this_method": false}, "notes_on_the_results": {"notes": ["Electrons: 16.3 mₑ at 4° from [01−1], 88 at 19° from the normal to the bc plane and 150 along [111], with a harmonic mean of 37.8. Their density-of-states mass, with all bands and valleys, is 24.3 mₑ. At the edge's own wavevector, the next band of its spin lies 4.53 eV higher. Among the states within 0.1 eV of the edge, that vertical distance falls to about 3.45 eV.", "Holes: 24.1 mₑ at 3° from [01−1], 81 along a and 230 at 3° from [1−1−1], with a harmonic mean of 51. Their density-of-states mass, with all bands and valleys, is 26.5 mₑ. At the edge's own wavevector, the next band of its spin lies 0.71 eV lower. Among the states within 0.1 eV of the edge, that vertical distance falls to about 0.59 eV.", "The gap of these bands, 0.96 eV, is well under HSE06's, 2.26, so their edges may be other states than the real ones, or have other shapes.", "The magnetic cell is twice as large as the crystal's primitive cell. That folds the bands, so the next band can be the same one, brought from another wavevector.", "The remaining notes are on the crystal's structure and ground state.", "The magnetic order is undecided, since the lowest states are too close to rank with confidence.", "The gap depends on the order: in r²SCAN+rVV10 and on the same k-points, another state, with a net moment of 1.0 μB per formula unit, has a gap that is 0.16 eV narrower.", "At its size, the gap in r²SCAN+rVV10 is typically 20 to 40% too narrow, by our tests, and can be under half the real one."], "on_the_method": {"known_error": "We have no test on magnets or on bands as narrow as its electrons' and holes', whose masses depend strongly on the functional, and whose real carriers often hop as small polarons."}}, "run_times": {"this_property": ["r²SCAN+rVV10 single point with band energies, 5 runs (16 atoms, 224 k-points, spin-polarised): from 23 s (bands at 1 k-point) to 70 s (bands at 320 k-points) on 16 vCPUs (Intel Xeon), summing to 4.0 min.", "BoltzTraP2, band interpolation and Boltzmann transport (16 atoms, 4 bands, 146 irreducible k-points): 5 s on 4 vCPUs (AMD EPYC).", "Together these used 65 vCPU-minutes."]}}